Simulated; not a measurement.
{"formula": "YV2Al20", "space_group": "Fd-3m", "property": "surface energy and work function", "of": {"face": "(1 1 0)", "terminations": ["4.5 Al (out of 5 Al), with 2 Al at 0.99 Å beneath it as cut", "0.5 Al (out of 5 Al), with YVAl5 at 1.35 Å, 5 Al at 2.73 Å and 2 Al at 3.72 Å beneath it as cut"]}, "method": {"name": "r²SCAN on a slab", "program": "dft", "known_error": "In our r²SCAN tests, work functions were 0.2 eV too low on average and up to 0.7 (37 faces of 16 crystals), and five elements' mean surface energies within 21% of measurement; compounds' are untested."}, "notes": ["The surface stress is rough: in our test on one face of a metal, it went from 0.8 to 1.9 N/m with the mesh and the thickness.", "The cut shares one plane's atoms unevenly between the two sides, and a face that ends in a whole plane can have very different values.", "The slab's two sides differ, so its energy and stress are their means, and any pair of numbers is in the order of the terminations.", "The slab is bare and stoichiometric. A learned potential (PET-OMat) chose its cut and starting positions, from which r²SCAN relaxed it, with its middle held. A reconstruction may have been missed, and no other thickness was tried."], "structure": {"origin_choice": 2, "cell": {"a": 14.397}, "sites": [["Y", "8a", 0.125, 0.125, 0.125], ["V", "16d", 0.5, 0.5, 0.5], ["Al", "16c", 0, 0, 0], ["Al", "48f", 0.4868, 0.125, 0.125], ["Al", "96g", 0.0589, 0.0589, 0.3257]], "relaxed_in": "r²SCAN", "starting_structure": "a measured one from the Crystallography Open Database", "slab": {"atoms": 138, "thickness_A": 15.3, "surface_cell": {"a": 10.18, "b": 14.4, "gamma": 90.0}}}, "values": {"mean_surface_energy_J_per_m2": 1.3, "work_function_eV": [4.12, 4.21], "mean_tensile_surface_stress_averaged_over_directions_N_per_m": 1.4, "outer_atoms_move_out_from_slab_middle_A": [{"Al": {"least": -0.2, "greatest": 0.06}}, {"Al": -0.15}]}, "ground_state": {"method": "r²SCAN", "program": "dft", "energy_above_hull_meV_per_atom": 0, "magnetic_order": "none"}, "notes_on_the_results": {"notes": ["The cut breaks 39.6 Al–Al (2.68 to 3.08 Å), 7.5 V–Al (2.55 to 2.78 Å) and 7.5 Y–Al (3.12 to 3.19 Å) bonds per nm², for the two new faces together.", "Another cut of this face gives 1.29 J/m², as the mean of its two sides.", "Another cut of this face gives 1.32 J/m²."]}, "run_times": {"this_property": ["The learned potential PET-OMat, first guess at the structure, which DFT may not use (46 atoms): 8 s on 4 vCPUs (Intel Xeon).", "The learned potential PET-OMat, screening and relaxations of candidate slabs, 5 runs: from 9 s (at most 112 atoms) to 2.6 min (at most 200 atoms, 5 faces) on 16 vCPUs, summing to 7.8 min.", "r²SCAN relaxation in a fixed cell, 7 runs (cell with vacuum): from 54 s (92 atoms, 16 k-points, 5 steps) to 3.9 min (138 atoms, 12 k-points, 5 steps) on 16 vCPUs (AMD EPYC), summing to 15 min.", "r²SCAN single point, 10 runs: from 51 s (92 atoms, 36 k-points, cell with vacuum) to 4.6 min (138 atoms, 24 k-points, cell with vacuum) on 16 vCPUs (AMD EPYC), summing to 21 min.", "Together these used 12 vCPU-hours.", "These runs were for 7 cuts of its faces together."]}}